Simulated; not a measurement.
{"formula": "Ag2Ga2TeS3", "space_group": "C2", "property": "spin–orbit splittings at the band edges", "method": {"name": "r²SCAN with spin–orbit coupling", "program": "dft", "known_error": "In our tests on 11 semiconductors with no atom heavier than tellurium, r²SCAN's split-off energies were typically 5% under the measured ones (in Carrier and Wei, arXiv:cond-mat/0403409), while its gaps are usually too narrow, and its spin splittings have had only one test against measurement (Sakano et al., arXiv:1205.3005)."}, "notes": ["The bands, and so the gap, were made self-consistent with spin–orbit coupling, with no atom moved.", "Coordinates of k are in the reciprocal axes of the conventional cell.", "The remaining notes are on the crystal's structure and ground state.", "r²SCAN puts Cu's and Ag's filled d levels too high, so such a compound's gap is typically 0.6 to 1.1 eV too narrow, and can close."], "values": {"r²SCAN_gap_without_the_coupling_eV": 1.33, "r²SCAN_gap_with_the_coupling_eV": 1.3, "valence_top_at": "near k = (0.03, 0, −0.03)", "conduction_bottom_at": "near k = (0.01, 0, 0)", "valence_spin_splitting_meV": 16, "valence_spin_splitting_coefficient_α_eV_Å": 0.41, "conduction_spin_splitting_meV": 3, "conduction_spin_splitting_coefficient_α_eV_Å": 0.27}, "structure": {"cell": {"a": 12.137, "b": 5.794, "c": 6.043, "beta": 117.6}, "sites": [["Ag", "4c", 0.1429, 0, 0.8713], ["Ga", "4c", 0.1291, 0.458, 0.3925], ["Te", "2a", 0, 0.7061, 0], ["S", "2b", 0, 0.2491, 0.5], ["S", "4c", 0.2499, 0.7134, 0.704]], "relaxed_in": "r²SCAN", "starting_structure": "a calculated one, made by putting other elements into a structure from the Materials Project or the Crystallography Open Database and relaxing it with the learned potential PET-OMat"}, "ground_state": {"method": "r²SCAN", "program": "dft", "energy_above_hull_meV_per_atom": 25, "magnetic_order": "none"}, "notes_on_the_results": {"notes": ["Without the coupling, neither edge is a threefold level that lies clear of the other bands, so no split-off energy is given.", "Spins at the valence edge: the band's two branches lie 16 meV apart. The edge lies 0.027 Å⁻¹ from Γ, where time reversal makes them meet, and 3.9 meV higher than the band there. Near Γ they part by 2αk, with a linear coefficient α of 0.41 eV Å along [1 0 3], 0.23 along [0 1 0], and next to nothing at right angles to both. The spins point towards the point or away from it, in a radial pattern, one way where k lies roughly along [1 0 3] and the other way where it lies across that. Their component along any one axis makes up at most 80% of their squared length, with each direction of k weighted by its splitting squared. But the spin–orbit field that splits the branches keeps less to one axis than the spins do, since they follow it more fully along some axes than along others. The field's share, which is the largest α² over the sum of α² along α's three principal axes, is 76%, and counts as the overall share.", "Spins at the conduction edge: the band's two branches lie 2.8 meV apart. The edge lies 0.005 Å⁻¹ from Γ, where time reversal makes them meet, and under 1 meV lower than the band there. Near Γ they part by 2αk, with a linear coefficient α of 0.27 eV Å roughly along [2 0 3], 0.18 roughly along [1 0 −3], and next to nothing at right angles to both. The spins circle round the point at right angles to k, in Rashba's pattern. Their component along any one axis makes up at most 68% of their squared length, with each direction of k weighted by its splitting squared."]}, "run_times": {"this_property": ["r²SCAN+SOC single point with band energies (8 atoms, 60 k-points, with a search for the band edges): 94 s on 16 vCPUs (AMD EPYC)."]}}